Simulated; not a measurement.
{"formula": "W2B", "space_group": "I4/mcm", "property": "phonon-limited electrical resistivity", "method": {"name": "An attempt at harmonic phonons and their coupling to the electrons by linear response in r²SCAN, without spin–orbit coupling", "program": "dft", "known_error": "In our tests, several metals that have been made had an imaginary phonon in PBEsol, and of the 48 that didn't, three had one in r²SCAN."}, "structure": {"cell": {"a": 5.561, "c": 4.758}, "sites": [["W", "8h", 0.1699, 0.6699, 0], ["B", "4a", 0, 0, 0.25]], "relaxed_in": "r²SCAN", "starting_structure": "a measured one from the Crystallography Open Database"}, "values": {"resistivity_300K_microohm_cm": null}, "ground_state": {"method": "r²SCAN", "program": "dft", "energy_above_hull_meV_per_atom": 0, "magnetic_order": "none"}, "notes_on_the_results": {"notes": ["No value is given. In r²SCAN it has an imaginary harmonic phonon, of 8.5i meV at Γ. The crystal may distort, or be held by its atoms' own motion, or the functional may be wrong. In that phonon, B has 86% of the atoms' mean square displacement and W 14%. That displacement is 86% along c and 14% in the plane of a and b. Of the mean square motion between B and its nearest neighbours (B and W), 51% is along the bonds and the rest across them. The run stops at the first phonon past about 2.5i meV, so any that it hadn't reached may be more strongly imaginary. Spin–orbit coupling is left out, which may matter with W."]}, "run_times": {"this_property": ["r²SCAN single point, 2 runs (6 atoms): 5 s (5×5×5 k-mesh) and 8 s (11×11×11 k-mesh) on 4 vCPUs (AMD EPYC).", "r²SCAN relaxation (6 atoms, 8×8×8 k-mesh, 6 steps): 10 s on 4 vCPUs (AMD EPYC).", "r²SCAN relaxation (6 atoms, 11×11×11 k-mesh, 5 steps): 9 s on 16 vCPUs (AMD EPYC).", "r²SCAN DFPT electron–phonon coupling with its ground state, Boltzmann resistivity and Eliashberg equations, stopped early after an imaginary phonon (6 atoms, 6×6×6 k-mesh, 3×3×3 q-mesh): 59 s on 16 vCPUs (AMD EPYC).", "Together these used 20 vCPU-minutes."]}}